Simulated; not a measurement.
{"formula": "BaAlPaO5", "space_group": "C2/c", "property": "relaxed structure and formation energy", "method": {"name": "r²SCAN", "program": "dft", "known_error": "On compounds of Pa to Cm in our tests, with or without rVV10, it missed over 50 measured formation enthalpies by 0.07 to 0.08 eV per atom and 147 volumes by 2.2% on average. Its competing phases and elements may have used any of our builds. Put on one zero, their energies agreed within 0.13 meV per atom in nine of ten, but about one magnetic run in fifty ended in another state."}, "notes": ["A learned potential took the relaxation's first steps, and DFT finished it. No distortion of lower symmetry was looked for, except any that an order of spins or orbitals brings, so the crystal may be unstable against one.", "The values with spin–orbit coupling rest on a further run, with no atom moved. All the others leave it out. With Pa to Cm we haven't tested the coupling's effect on the formation energy against measurement, and it can differ much between functionals and between programs.", "The hull is built from a list of measured and predicted phases of these elements, in the same method. Most of those were relaxed by a learned potential and then loosely by DFT, which in a few left the potential's cell as it was.", "In our tests the cohesive energies of Th to Cm missed by up to 1 eV per atom.", "A label such as O1 counts that element's sites, in the structure's order.", "The formation energy is relative to bcc Ba, fcc Al, tetragonal Pa and O₂ molecules.", "Our list of phases has no other structure of this formula, so none was compared.", "Few compounds of Pa have been made, so a missing competing phase is likelier than usual.", "Protactinium has no stable isotope, so this crystal is radioactive.", "Where empty 5f levels set the gap, that in r²SCAN can be far narrower than a hybrid functional's, and we haven't tested it against measurement.", "With spin–orbit coupling a gap in r²SCAN is usually too narrow, so it needn't be nearer the real one than the gap without."], "structure": {"cell": {"a": 7.257, "b": 9.788, "c": 7.955, "beta": 113.18}, "sites": [["Ba", "4e", 0, 0.3387, 0.25], ["Al", "4e", 0, 0.6868, 0.25], ["Pa", "4a", 0, 0, 0], ["O", "4e", 0, 0.0758, 0.25], ["O", "8f", 0.092, 0.2062, 0.6174], ["O", "8f", 0.1879, 0.427, 0.8966]], "relaxed_in": "r²SCAN", "before_relaxation": {"source": "a calculated one from the Alexandria database", "space_group": "C2/c", "cell": {"a": 7.353, "b": 9.857, "c": 8.043, "beta": 113.7}, "sites": [["Ba", "4e", 0, 0.3373, 0.25], ["Al", "4e", 0, 0.6865, 0.25], ["Pa", "4a", 0, 0, 0], ["O", "4e", 0, 0.0729, 0.25], ["O", "8f", 0.0892, 0.2068, 0.6157], ["O", "8f", 0.1899, 0.4281, 0.8941]]}}, "values": {"formation_energy_eV_per_atom": -3.526, "energy_above_hull_meV_per_atom": 63, "cohesive_energy_eV_per_atom": 6.8, "band_gap_eV": 3.72, "gap_is_direct": false, "least_direct_gap_eV": 3.76, "density_g_per_cm3": 6.08, "volume_Å3_per_atom": 16.23, "magnetic_order": "none", "formation_energy_with_spin_orbit_eV_per_atom": -3.541, "band_gap_with_spin_orbit_eV": 3.46, "least_direct_gap_with_spin_orbit_eV": 3.48, "dimensions_of_bonding": 3, "is_polar": false, "nearest_neighbours_Å": {"Al–O": 1.79, "Pa–O": 2.12, "Ba–O": 2.57}, "neighbours": {"Ba": "9 O (7 at 2.57 to 3.02 and 2 at 3.68 Å) and 1 Al at 3.41 Å [2 more O at 3.92 Å]", "Al": "4 O at 1.79 Å [AlO₄ tetrahedron, angles 103 to 112°]", "Pa": "6 O (2 at 2.12, 2 at 2.20 and 2 at 2.21 Å) [PaO₆ octahedron, angles 85 to 95°]", "O1": "2 Pa at 2.12 Å (139° apart) and 1 Ba at 2.57 Å", "O2": "1 Al at 1.79 Å, 1 Pa at 2.21 Å and 2 Ba at 2.76 and 3.02 Å", "O3": "1 Al at 1.79 Å, 1 Pa at 2.20 Å and 2 Ba at 2.69 and 3.68 Å"}, "shortest_distances_of_other_pairs_Å": {"Al–Pa": 3.65, "Ba–Pa": 3.73, "Pa–Pa": 3.98}, "lowest_mixture_of_other_formulas": [{"formula": "BaPa2O6", "space_group": "P-3m1", "share_of_atoms": 0.562, "formation_energy_eV_per_atom": -3.792, "structure_is_by_analogy": true}, {"formula": "BaAl2O4", "space_group": "P6_3", "share_of_atoms": 0.438, "formation_energy_eV_per_atom": -3.326, "structure_is_from": "the Materials Project"}], "energy_above_that_mixture_meV_per_atom": 63}, "notes_on_the_results": {"notes": ["Through its 9 O, Ba shares edges with 4 Ba, 3 Al and 4 Pa, and corners with 2 Al and 2 Pa. Through its 4 O, Al shares edges with 3 Ba, and corners with 2 Ba and 4 Pa. Through its 6 O, Pa shares edges with 4 Ba, and corners with 2 Ba, 4 Al and 2 Pa (Pa–O–Pa 139°).", "No moments survive from a start with parallel spins.", "The band gap is indirect, from Γ to the zone-boundary point k = (0.5, 0.5, 0). The least direct gap lies at the zone-boundary point k = (0.5, 0.5, 0). Here k is in the reciprocal axes of the conventional cell."]}, "run_times": {"relaxation_and_ground_state": ["The learned potential PET-MAD, first guess at the structure, which DFT may not use (16 atoms): 9 s on 4 vCPUs (AMD EPYC).", "r²SCAN single point, 2 runs (16 atoms): 10 s (24 k-points) and 17 s (45 k-points, spin-polarised) on 4 vCPUs (Intel Xeon).", "r²SCAN single point (16 atoms, 180 k-points): 15 s on 16 vCPUs (Intel Xeon).", "r²SCAN relaxation (16 atoms, 45 k-points, 6 steps): 7 s on 16 vCPUs (Intel Xeon).", "r²SCAN single point with band energies (16 atoms, 45 k-points, bands at 106 k-points): 13 s on 16 vCPUs (Intel Xeon).", "r²SCAN single point with band energies (16 atoms, 45 k-points, bands at 34 k-points): 13 s on 4 vCPUs (Intel Xeon).", "r²SCAN+SOC single point with band energies, 2 runs (16 atoms, 24 k-points): 14 s (bands at 10 k-points) and 14 s (with a search for the band edges over many further k-points) on 16 vCPUs (Intel Xeon).", "Together these used 20 vCPU-minutes."]}}